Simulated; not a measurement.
{"formula": "LiNb6Cl19", "space_group": "Pmma", "property": "point defect", "of": {"defect": "interstitial H"}, "method": {"name": "r²SCAN+rVV10 supercell at one k-point, searched from several starting structures in PBEsol, corrected for its size, and set against HSE06's band edges", "program": "VASP 6.6.1, with our DFT code for the band edges and the permittivity, our DFT code for the search for higher spins, and pydefect 0.10.1 for the correction"}, "notes": ["Charges from +1 to −1 were calculated, in a supercell of 104 atoms whose images lie 9.3 Å apart. There, at one mean-value k-point, away from Γ, VASP relaxed twelve defect structures with PBEsol, and then, with r²SCAN+rVV10, the best at each charge that the defect held. A relaxation stops, often at its first step in the second functional, once it is predicted to gain under 4 meV more in the first or 8 meV in the second, and that gain is counted. One that runs out of steps may have up to 50 meV left. The size correction (after Kumagai and Oba) uses a static permittivity of 4.1 to 7.5 by axis.", "H₂ is taken as no richer than at 1000 K and 1 bar, and all else is at 0 K. Steam and hydrogen's other gaseous compounds are counted only as solids at 0 K, so in a crystal that hydrogen reduces easily the true formation energy is higher."], "caution": "Some of these results are doubtful; see the notes after them.", "structure": {"cell": {"a": 28.051, "b": 6.772, "c": 6.411}, "sites": [["Li", "2a", 0, 0, 0], ["Nb", "4j", 0.1893, 0.5, 0.2832], ["Nb", "8l", 0.1057, 0.2879, 0.1561], ["Cl", "2f", 0.25, 0.5, 0.5806], ["Cl", "4i", 0.0557, 0, 0.3099], ["Cl", "4i", 0.1534, 0, 0.0119], ["Cl", "4j", 0.0505, 0.5, 0.3373], ["Cl", "4j", 0.1547, 0.5, 0.9345], ["Cl", "4k", 0.25, 0.2619, 0.1356], ["Cl", "8l", 0.0552, 0.2539, 0.8573], ["Cl", "8l", 0.1507, 0.2456, 0.4795]], "relaxed_in": "r²SCAN+rVV10", "starting_structure": "a measured one from the Crystallography Open Database"}, "values": {"host_band_gap_eV": 1.68, "stable_charges": null, "transition_levels": [{"charges": "+1/0", "above_valence_band_eV": null, "below_conduction_band_eV": null}, {"charges": "0/-1", "above_valence_band_eV": 1.53, "below_conduction_band_eV": 0.15}], "formation_energy_with_fermi_level_at_valence_band_top_eV": {"+1": null, "0": 1.4, "-1": 2.94}, "formation_energy_with_fermi_level_in_mid_gap_eV": null, "growth_for_these_energies": {"favours_the_defect": "most", "chemical_potentials_from_elements_at_0_K_eV": {"H": -0.71}, "in_equilibrium_with": ["H₂ gas at 1000 K and 1 bar"]}, "unpaired_electrons": {"+1": 0, "0": 1, "-1": null}}, "ground_state": {"method": "r²SCAN+rVV10", "program": "our DFT code", "energy_above_hull_meV_per_atom": 0, "magnetic_order": "none"}, "notes_on_the_results": {"notes": ["Aligned by the mean electrostatic potential, HSE06's valence-band top lies 0.39 eV below r²SCAN+rVV10's, and its conduction-band bottom 0.35 eV above r²SCAN+rVV10's, whose gap is 0.94 eV with the supercell's settings. Unless it is said below, a deep level stays put while those edges move, so its depth changes by that edge's shift.", "At a charge of +1, it has 2 Cl at 1.50 to 1.61 Å. At a charge of 0, with one unpaired electron and 78% of the atoms' spin on three Nb, it has 2 Cl at 1.53 to 1.56 Å. At a charge of −1, it has 2 Nb at 1.79 to 1.84 Å.", "Where a closed shell's last filled and first empty orbitals lay close in energy and were at least partly localised, our DFT code relaxed it in r²SCAN+rVV10 both without spin and as a triplet. For the charge of +1, where they lay 0.18 eV apart, the triplet lies 0.90 eV higher than the closed shell once the spread carriers have moved with the band edges (0.51 eV higher before). For the charge of −1, where they lay 0.04 eV apart, the triplet puts an electron into the conduction band, and so isn't counted as a state of the defect; its total energy is 0.01 eV higher than the closed shell's. With the true, wider gap the defect might hold such a triplet, so the spin at −1 is unsure in r²SCAN+rVV10. No state with opposed spins and no net moment was sought.", "The following capture's numbers are only for information, and aren't settled, since the energy of one of its two charges isn't. At a charge of 0 the defect can capture a hole from the valence-band top, which frees 0.85 eV. The energy that the atoms then give to phonons is uncertain, since before they move the captured carrier may lie partly in a band, so it isn't given, and nor is what follows from it. Any error in HSE06's gap passes into these energies.", "This method gives each carrier all of its band edge's move from r²SCAN to HSE06, or none of it, though a carrier may really take a part. Carriers that several atoms near the defect share are given none, which may leave the calculated state too low at a charge of +1. So the energy at a charge of +1 turns on that, and isn't settled. That leaves the list of stable charges and the level (+1/0) unsettled.", "These numbers aren't settled, and are only for information. The charges that came out stable are +1, 0 and −1. With the Fermi level at the valence-band top, the formation energy came out at 0.55 eV at a charge of +1. Counted from the valence-band top, the runs put the level (+1/0) at 0.85 eV. In mid-gap the formation energy came out at 1.39 eV.", "The level (0/−1) lies inside r²SCAN's own conduction band, and would leave the gap if it moved with that edge to HSE06's. By this method, the last electron at a charge of −1 is bound hardly more deeply, if at all, than one that traps itself in the perfect crystal, which gains perhaps 0.17 eV with its self-interaction avoided. So it may belong or pass to the host, and that charge may not be stable. Only its likeliest places were calculated, so a lower one may have been missed. Only the nearest neighbours are listed, so longer bonds may be left out.", "The remaining notes are on the crystal's structure and ground state.", "At its size, the gap in r²SCAN+rVV10 is typically 20 to 40% too narrow, by our tests, and can be under half the real one."], "on_the_method": {"known_error": "This sort of defect wasn't checked systematically, but donors' levels deeper than 0.1 eV were 0.4 eV from measured ones on average, and anion vacancies' 0.6 eV; formation energies were 0.5 eV off for Schottky and Frenkel pairs, nearly all in halides, and a like calculation of neutral oxygen vacancies was 0.8 eV off."}}, "run_times": {"this_property": ["Our DFT code, r²SCAN single point, 2 runs (52 atoms): 12 s (12 k-points) and 36 s (32 k-points) on 16 vCPUs (AMD EPYC).", "Our DFT code, r²SCAN single point with band energies, 4 runs (52 atoms): from 22 s (25 k-points, bands at 4 k-points) to 43 s (24 k-points, bands at 62 k-points) on 16 vCPUs, summing to 2.3 min.", "Our DFT code, HSE06 single point with band energies (52 atoms, 9 k-points, bands at 2 k-points): 10 min on 32 vCPUs (Intel Xeon).", "Our DFT code, r²SCAN DFPT Γ-point phonons, permittivity and Born charges with their ground state (52 atoms, 24 k-points, further k-points of its own for the field's response): 15 min on 16 vCPUs (Intel Xeon).", "pydefect, finite-size charge corrections, 16 runs: 2 to 4 s each on 4 vCPUs, summing to 54 s.", "Our DFT code, r²SCAN+rVV10 relaxation of a supercell's atoms, to compare its spins, 2 runs (105 atoms, 1 k-point): 8.8 min (4 steps) and 13 min (5 steps) on 4 vCPUs (Intel Xeon).", "Our DFT code, r²SCAN+rVV10 relaxation of a supercell's atoms, to compare its spins, 2 runs (105 atoms, 1 k-point, spin-polarised): 4.7 min (4 steps) and 7.8 min (5 steps) on 16 vCPUs (Intel Xeon).", "Its runs, timed or not, include those on the perfect crystal, and any on an element, but not those behind its hull of competing phases."]}}